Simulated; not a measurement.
{"formula": "ScZrPTe", "space_group": "R3m", "property": "plasma frequency and Fermi velocity", "method": {"name": "r²SCAN", "program": "The DFT code and BoltzTraP2 26.3.1", "known_error": "In our tests on 28 metals, its plasma frequencies missed the measured ones by 13% in the median and were mostly too high, most of all in the magnets Fe and FeSn, at 1.7 and 2.6 times the measured."}, "notes": ["BoltzTraP2 interpolated the bands from 5538 irreducible k-points. The sums over the Fermi surface are at 300 K, without spin–orbit coupling. The plasma frequency is Drude's, unscreened. All electrons are taken to have one mean free path λ, which isn't calculated. Correlations that make electrons heavier are left out."], "caution": "Some of these results are doubtful; see the notes after them.", "structure": {"cell": {"a": 3.838, "c": 20.426}, "sites": [["Sc", "3a", 0, 0, 0], ["Zr", "3a", 0, 0, 0.2001], ["P", "3a", 0, 0, 0.5992], ["Te", "3a", 0, 0, 0.7682]], "relaxed_in": "r²SCAN", "starting_structure": "a calculated one from the Alexandria database"}, "values": {"plasma_frequency_eV": 1.24, "rms_fermi_velocity_1e5_m_per_s": 2.92, "resistivity_times_mean_free_path_1e-16_ohm_m2": 100, "lowest_plasma_frequency_eV": 0.99, "highest_plasma_frequency_eV": 1.36, "resistivity_times_mean_free_path_along_best_axis_1e-16_ohm_m2": 86.2, "resistivity_times_mean_free_path_along_worst_axis_1e-16_ohm_m2": 149}, "ground_state": {"method": "r²SCAN", "program": "dft", "energy_above_hull_meV_per_atom": 68, "magnetic_order": "none"}, "notes_on_the_results": {"notes": ["The plasma frequency is 1.36 eV in the ab plane and 0.99 along c, with a root mean square of 1.24. On their own k-mesh, these sums have 0.15 states per eV and atom at the Fermi level.", "The resistivity times λ is 86.2 × 10⁻¹⁶ Ω m² in the ab plane and 149 along c, with a harmonic mean of 100.", "In this method it has few carriers, whose number rests on a slight overlap of the bands, so these figures are only rough.", "The remaining notes are on the crystal's structure and ground state.", "The ground state's bands, in r²SCAN, touch or overlap only slightly, and that functional can close a real gap."]}, "run_times": {"this_property": ["r²SCAN single point with band energies, 6 runs (4 atoms, 500 k-points): from 12 s (bands at 98 k-points) to 18 s (bands at 320 k-points) on 4 vCPUs (AMD EPYC), summing to 91 s.", "r²SCAN single point with band energies, 4 runs (4 atoms, 500 k-points): from 8 s (bands at 663 k-points) to 24 s (bands at 2,769 k-points) on 16 vCPUs (AMD EPYC), summing to 62 s.", "BoltzTraP2, band interpolation and Boltzmann transport, 4 runs (4 atoms, 3 bands): from 3 s (290 irreducible k-points) to 20 s (1,794 irreducible k-points) on 4 vCPUs (AMD EPYC), summing to 33 s.", "BoltzTraP2, band interpolation and Boltzmann transport (4 atoms, 3 bands, 5,538 irreducible k-points): 2.0 min on 32 vCPUs (AMD EPYC).", "Together these used 89 vCPU-minutes."]}}